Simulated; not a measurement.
{"formula": "KAs2F7", "space_group": "P2_1/c", "property": "one free layer's structure and bands, and the energy to peel it off the crystal", "method": {"name": "r²SCAN+rVV10, with HSE06 for the gap that is marked so", "program": "dft", "known_error": "In our tests its exfoliation energies lay within the wide scatter of measurements for three crystals and 35% under the one measurement for a fourth, the gaps of 11 monolayers were on average a fifth narrower than tunnelling spectra give on a substrate (which itself narrows them), and the ionisation energies of three dichalcogenides were within 0.15 eV of the usual values on a substrate, so that with the narrow gaps their affinities came out 0.4 to 0.6 eV too large, while wide-gap BN's ionisation energy was 1.5 eV too small. Those tests were all without HSE06."}, "notes": ["X lies along the layer's a, and Y along its b.", "The layer's values leave out spin–orbit coupling.", "The layer was relaxed with about 14 Å of vacuum between its images, keeping its symmetry, and wasn't tested for distortions or unstable vibrations. Its cell is converged to about 0.3% by its stress, with any steps made between relaxations in fixed cells.", "The space group and the ground state are the bulk crystal's, as are the sizes of the errors in the later notes, though their warnings about the method hold for the layer too.", "The remaining notes are on the crystal's structure and ground state.", "The gap of a halide in r²SCAN+rVV10 is typically 25 to 35% too narrow, by our tests."], "caution": "Some of these results are doubtful; see the notes after them.", "values": {"exfoliation_energy_meV_per_Å2": null, "exfoliation_energy_without_relaxing_the_layer_meV_per_Å2": 30.1, "layer_band_gap_eV": null, "layer_spacing_in_the_crystal_Å": 9.95, "shortest_contact_between_layers_Å": 2.62}, "structure": {"free_layer": {"layer_group_in_its_standard_setting": "p2_1/b11", "cell": {"a": 7.362, "b": 8.638, "gamma": 90.0}, "columns": ["element", "x", "y", "height_Å"], "atoms": [["K", 0.1514, 0.8181, -0.622], ["K", 0.3486, 0.3181, -0.622], ["K", 0.6514, 0.6819, 0.622], ["K", 0.8486, 0.1819, 0.622], ["As", 0.1713, 0.061, -3.737], ["As", 0.3287, 0.561, -3.737], ["As", 0.6607, 0.938, -2.382], ["As", 0.8393, 0.438, -2.382], ["As", 0.1607, 0.562, 2.382], ["As", 0.3393, 0.062, 2.382], ["As", 0.6713, 0.439, 3.737], ["As", 0.8287, 0.939, 3.737], ["F", 0.0569, 0.4664, -3.597], ["F", 0.4431, 0.9664, -3.597], ["F", 0.5619, 0.6172, -3.49], ["F", 0.9381, 0.1172, -3.49], ["F", 0.1101, 0.8669, -3.487], ["F", 0.3899, 0.3669, -3.487], ["F", 0.2074, 0.0913, -2.025], ["F", 0.2926, 0.5913, -2.025], ["F", 0.6149, 0.128, -1.846], ["F", 0.8851, 0.628, -1.846], ["F", 0.0004, 0.3557, -1.273], ["F", 0.4996, 0.8557, -1.273], ["F", 0.6798, 0.4286, -0.898], ["F", 0.8202, 0.9286, -0.898], ["F", 0.1799, 0.0714, 0.898], ["F", 0.3201, 0.5714, 0.898], ["F", 0.5004, 0.1443, 1.273], ["F", 0.9996, 0.6443, 1.273], ["F", 0.1149, 0.372, 1.846], ["F", 0.3851, 0.872, 1.846], ["F", 0.7074, 0.4087, 2.025], ["F", 0.7926, 0.9087, 2.025], ["F", 0.6101, 0.6331, 3.487], ["F", 0.8899, 0.1331, 3.487], ["F", 0.0619, 0.8828, 3.49], ["F", 0.4381, 0.3828, 3.49], ["F", 0.5569, 0.0336, 3.597], ["F", 0.9431, 0.5336, 3.597]], "relaxed_in": "r²SCAN+rVV10"}, "bulk_crystal": {"cell": {"a": 10.621, "b": 7.247, "c": 8.534, "beta": 110.52}, "sites": [["K", "4e", 0.0804, 0.1537, 0.2242], ["As", "4e", 0.2301, 0.6836, 0.1683], ["As", "4e", 0.4067, 0.1691, 0.1241], ["F", "4e", 0.064, 0.6813, 0.601], ["F", "4e", 0.1354, 0.5051, 0.214], ["F", "4e", 0.181, 0.6273, 0.9542], ["F", "4e", 0.2337, 0.2068, 0.0172], ["F", "4e", 0.3712, 0.4988, 0.2015], ["F", "4e", 0.3742, 0.117, 0.3066], ["F", "4e", 0.3852, 0.5629, 0.5541]], "relaxed_in": "r²SCAN+rVV10", "starting_structure": "a calculated one from the Materials Project"}}, "ground_state": {"method": "r²SCAN+rVV10", "program": "dft", "energy_above_hull_meV_per_atom": 0, "magnetic_order": "none"}, "notes_on_the_results": {"notes": ["As the free layer relaxes it breaks or forms bonds (As–F goes from 2.54 to 2.17 Å), so it's no longer the crystal's layer. So the relaxed layer's figures are unreliable, and none is given as a value. Its structure is given as its runs left it.", "The layer's gap comes out indirect, with its valence top at Γ and its conduction bottom at X, but by under 0.1 eV, too little for the method to settle.", "In HSE06, by the DFT code, at the same positions and without spin–orbit coupling, the layer's gap is 6.38 eV, direct or nearly so. The crystal's gap in HSE06 is 6.38 eV.", "The shortest contact between the crystal's layers is As–F, which may be partly a chemical bond, unlike those in the van der Waals crystals of our tests."]}, "run_times": {"this_property": ["r²SCAN+rVV10 single point, 12 runs (40 atoms): from 11 s to 19 s (both of those: 36 k-points) on 16 vCPUs (AMD EPYC), summing to 2.8 min.", "r²SCAN+rVV10 relaxation in a fixed cell, 5 runs (40 atoms, 12 k-points, cell with vacuum): from 27 s (6 steps) to 47 s (12 steps) on 16 vCPUs (AMD EPYC), summing to 3.0 min.", "r²SCAN+rVV10 single point with band energies, 2 runs (40 atoms, 9 k-points, cell with vacuum): 39 s (bands at 30 k-points) and 50 s (bands at 40 k-points) on 16 vCPUs (AMD EPYC).", "HSE06 single point with band energies (40 atoms, 4 k-points, bands at 1 k-point, cell with vacuum): 39 s on 32 vCPUs (AMD EPYC).", "HSE06 single point with band energies (40 atoms, 12 k-points, bands at 2 k-points): 40 s on 16 vCPUs (AMD EPYC).", "Together these used 2.5 vCPU-hours."]}}